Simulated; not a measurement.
{"formula": "RbAlTi3O8", "space_group": "Cm", "property": "electric field gradients and quadrupole couplings", "method": {"name": "r²SCAN", "program": "dft", "known_error": "In our tests on 74 crystals, 83 quadrupole couplings of various elements lay typically 10% from the measured ones, and within 25% four times in five, though small ones can be far off."}, "notes": ["The gradients are for atoms at rest. Vzz is the tensor's principal value of largest size. A coupling is the size of eQVzz/h, for the isotope's tabulated quadrupole moment Q (Stone, IAEA, INDC(NDS)-0833, 2021). A site's number counts its element's sites in the structure's order.", "The remaining notes are on the crystal's structure and ground state.", "In a wide-gap oxide of Ti, V, Nb, Ta, Mo or W, the gap in r²SCAN is typically 0 to 15% below the measured edge of absorption, by our tests."], "caution": "Some of these results are doubtful; see the notes after them.", "structure": {"cell": {"a": 14.151, "b": 2.962, "c": 10.015, "beta": 134.81}, "sites": [["Rb", "2a", 0, 0, 0], ["Al", "2a", 0.1464, 0, 0.8112], ["Ti", "2a", 0.3352, 0, 0.4891], ["Ti", "2a", 0.6585, 0, 0.5168], ["Ti", "2a", 0.8345, 0, 0.164], ["O", "2a", 0.0359, 0, 0.3675], ["O", "2a", 0.292, 0, 0.6401], ["O", "2a", 0.3276, 0, 0.2872], ["O", "2a", 0.3372, 0, 0.0386], ["O", "2a", 0.6506, 0, 0.9427], ["O", "2a", 0.6593, 0, 0.7024], ["O", "2a", 0.7058, 0, 0.3624], ["O", "2a", 0.9607, 0, 0.6266]], "relaxed_in": "r²SCAN", "starting_structure": "a calculated one from the Materials Project"}, "values": {"sites": {"Rb": {"Vzz_1e21_V_per_m2": 6.04, "asymmetry": 0.24, "isotope": "87Rb", "quadrupole_coupling_size_MHz": 19.5, "highest_NQR_line_MHz": 9.83}, "Al": {"Vzz_1e21_V_per_m2": 0.93, "asymmetry": 0.05, "Vzz_axis": "along c", "isotope": "27Al", "quadrupole_coupling_size_MHz": 3.31, "highest_NQR_line_MHz": 0.992}, "Ti1": {"Vzz_1e21_V_per_m2": -2.11, "asymmetry": 0.3, "isotope": "49Ti", "quadrupole_coupling_size_MHz": 12.6, "highest_NQR_line_MHz": 2.68}, "Ti2": {"Vzz_1e21_V_per_m2": 2.25, "asymmetry": 0.66, "isotope": "49Ti", "quadrupole_coupling_size_MHz": 13.4, "highest_NQR_line_MHz": 2.74}, "Ti3": {"Vzz_1e21_V_per_m2": 2.51, "asymmetry": 0.26, "isotope": "49Ti", "quadrupole_coupling_size_MHz": 15.0, "highest_NQR_line_MHz": 3.19}, "O1": {"Vzz_1e21_V_per_m2": -2.18, "asymmetry": 0.6, "isotope": "17O", "quadrupole_coupling_size_MHz": 1.35, "highest_NQR_line_MHz": 0.381}, "O2": {"Vzz_1e21_V_per_m2": -1.02, "asymmetry": 0.14, "isotope": "17O", "quadrupole_coupling_size_MHz": 0.631, "highest_NQR_line_MHz": 0.188}, "O3": {"Vzz_1e21_V_per_m2": -1.87, "asymmetry": 0.79, "isotope": "17O", "quadrupole_coupling_size_MHz": 1.16, "highest_NQR_line_MHz": 0.318}, "O4": {"Vzz_1e21_V_per_m2": -1.53, "asymmetry": 0.49, "isotope": "17O", "quadrupole_coupling_size_MHz": 0.95, "highest_NQR_line_MHz": 0.273}, "O5": {"Vzz_1e21_V_per_m2": 1.41, "asymmetry": 0.52, "isotope": "17O", "quadrupole_coupling_size_MHz": 0.87, "highest_NQR_line_MHz": 0.249}, "O6": {"Vzz_1e21_V_per_m2": -3.28, "asymmetry": 0.46, "isotope": "17O", "quadrupole_coupling_size_MHz": 2.03, "highest_NQR_line_MHz": 0.588}, "O7": {"Vzz_1e21_V_per_m2": -0.78, "asymmetry": 0.06, "isotope": "17O", "quadrupole_coupling_size_MHz": 0.483, "highest_NQR_line_MHz": 0.145}, "O8": {"Vzz_1e21_V_per_m2": 1.77, "asymmetry": 0.87, "isotope": "17O", "quadrupole_coupling_size_MHz": 1.1, "highest_NQR_line_MHz": 0.297}}}, "ground_state": {"method": "r²SCAN", "program": "dft", "energy_above_hull_meV_per_atom": 21, "magnetic_order": "none"}, "notes_on_the_results": {"notes": ["By Löwdin's projections, Al's p orbital along the axis of Vzz holds 0.43 electrons, and the two across it 0.44 each on average. These counts move charge from anions to cations, so they compare only between sites with like neighbours, and to about 0.03 electron. In our tests an imbalance of under 0.2 electron followed the gradient poorly.", "Where the asymmetry is near 1, Vzz's sign and axis say little.", "The remaining notes are on the crystal's structure and ground state.", "The crystal's relaxation began in space group P1 with 13 atoms in the primitive cell, and ended within 0.03 Å of the higher symmetry of space group Cm."]}, "run_times": {"this_property": ["r²SCAN single point with electric field gradients (13 atoms, 312 k-points): 18 s on 16 vCPUs (Intel Xeon).", "r²SCAN single point (13 atoms, 312 k-points): 24 s on 16 vCPUs (Intel Xeon).", "Together these used 11 vCPU-minutes."]}}